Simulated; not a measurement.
{"formula": "PbCdI4", "space_group": "C2/m", "property": "Bader charges", "method": {"name": "r²SCAN+rVV10, with Bader's analysis of the density", "program": "our DFT code", "known_error": "In our tests on over 100 crystals, our DFT code's and VASP's mean charges of an element differed by 0.01 e in the median, and by about 0.3 e at most, in perchlorates, where our DFT code's match a calculation with all the electrons."}, "notes": ["A Bader charge is not an oxidation state: in a salt it's usually smaller, and in an alloy it also counts how the atoms share the space.", "Our own script averages the atoms' charges, and gives any maximum of the density on a bond between two like atoms of a non-metal or metalloid to those atoms.", "The values leave out spin–orbit coupling.", "The remaining notes are on the crystal's structure and ground state.", "Without spin–orbit coupling, the gap in r²SCAN+rVV10 of a halide of Tl or Pb is typically about 10% too narrow.", "With spin–orbit coupling a gap in r²SCAN+rVV10 is usually too narrow, so it needn't be nearer the real one than the gap without."], "structure": {"cell": {"a": 15.826, "b": 4.379, "c": 7.738, "beta": 118.32}, "sites": [["Pb", "2a", 0, 0, 0], ["Cd", "2d", 0, 0.5, 0.5], ["I", "4i", 0.1258, 0, 0.7733], ["I", "4i", 0.3697, 0, 0.6823]], "relaxed_in": "r²SCAN+rVV10", "starting_structure": "a calculated one, made by putting other elements into a structure from the Materials Project or the Crystallography Open Database and relaxing it with the learned potential PET-OMat"}, "values": {"mean_charges_e": {"Pb": 0.99, "Cd": 0.91, "I": -0.47}, "mean_basin_volumes_Å3": {"Pb": 26.4, "Cd": 19.1, "I": 47.3}}, "ground_state": {"method": "r²SCAN+rVV10", "program": "our DFT code", "energy_above_hull_meV_per_atom": 16, "magnetic_order": "none"}, "run_times": {"this_property": ["Our DFT code, r²SCAN+rVV10 single point with Bader charges (6 atoms, 200 k-points): 49 s on 4 vCPUs (Intel Xeon)."]}}